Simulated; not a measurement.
{"formula": "ScBr3", "space_group": "C2/m", "property": "effective masses", "method": {"name": "r²SCAN+rVV10 without spin–orbit coupling or phonons, as the bare bands' conductivity masses, averaged over each edge's carriers at 300 K", "program": "The DFT code and BoltzTraP2 26.3.1", "known_error": "In our tests against HSE06 with spin–orbit coupling, r²SCAN's mean masses were 8% off for the electrons of 12 semiconductors and 13% off for the holes of nine, which were mostly too light."}, "notes": ["The layers lie in the ab plane.", "A carrier's mass is the harmonic mean over directions.", "The distance to the next band is the least at one k-point, among the states within 0.1 eV of the edge.", "Coordinates of k are in the reciprocal axes of the conventional cell.", "The remaining notes are on the crystal's structure and ground state.", "The gap of a halide in r²SCAN+rVV10 is typically 25 to 35% too narrow, by our tests."], "caution": "Some of these results are doubtful; see the notes after them.", "structure": {"cell": {"a": 6.662, "b": 11.524, "c": 6.663, "beta": 109.31}, "sites": [["Sc", "4g", 0, 0.1665, 0], ["Br", "4i", 0.2281, 0, 0.2448], ["Br", "8j", 0.2457, 0.1748, 0.7592]], "relaxed_in": "r²SCAN+rVV10", "starting_structure": "a calculated one from the Alexandria database"}, "values": {"electron_mass_mₑ": 1.9, "electron_masses_by_direction_mₑ": {"along b": 1.4, "at 18° from the normal to the bc plane": 1.8, "at 18° from c": 3.3}, "electron_mass_within_layers_mₑ": 1.7, "electron_density_of_states_mass_mₑ": 2.2, "effective_density_of_conduction_states_at_300_K_per_cm3": 8.2e+19, "conduction_bottom_at": "zone-boundary point k = (0, 1, 0)", "distance_to_the_next_conduction_band_eV": 0.03, "hole_mass_mₑ": 1.6, "hole_masses_by_direction_mₑ": {"at 17° from the normal to the ab plane": 0.84, "at 17° from a": 2.1, "along b": 4.9}, "hole_mass_within_layers_mₑ": 2.7, "hole_density_of_states_mass_mₑ": 2.4, "effective_density_of_valence_states_at_300_K_per_cm3": 9.5e+19, "valence_top_at": "zone-boundary point k = (0, 1, 0)", "distance_to_the_next_valence_band_eV": 0.02}, "ground_state": {"method": "r²SCAN+rVV10", "program": "dft", "energy_above_hull_meV_per_atom": 0, "magnetic_order": "none"}, "notes_on_the_results": {"notes": ["With spin–orbit coupling the valence top is at Γ, so the holes' masses may differ from these."]}, "run_times": {"this_property": ["r²SCAN+rVV10 single point with band energies, 5 runs (8 atoms, 36 k-points): from 5 s (bands at 263 k-points) to 12 s (bands at 320 k-points) on 16 vCPUs (Intel Xeon), summing to 41 s.", "BoltzTraP2, band interpolation and Boltzmann transport (8 atoms, 8 bands, 602 irreducible k-points): 8 s on 4 vCPUs (AMD EPYC).", "Together these used 11 vCPU-minutes."]}}